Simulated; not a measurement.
{"title": "A matched pair for the selective deposition of Ru: Ru(acac)₂(CO)₂, with no inhibitor, on Ru(0001) and on AlN", "precursor": "Ru(acac)₂(CO)₂ [bis(acetylacetonato)dicarbonylruthenium]", "co-reactant": "H₂ [hydrogen]", "series": ["Selective deposition: each precursor, with no inhibitor, on two surfaces. The first is bare Ru(0001), and the second is AlN(0001), with NH₂ on three in four of the top Al atoms and NH₃ on the rest", "Selective deposition: Ru(acac)₂(CO)₂ [bis(acetylacetonato)dicarbonylruthenium], with no inhibitor, on two surfaces. The first is bare Ru(0001), and the second is each member in turn"], "method": "Plane-wave PAW DFT, on periodic slabs. Learned potentials quenched any glass and proposed the poses and paths, and r²SCAN+rVV10 refined the lowest, so it gives the structures, bond lengths and charges. The other functionals' energies are single points on those structures, with hybrids only where the slab has a gap. A lower pose or path may exist, and only a few sorts of first reaction were searched.", "known_errors": "Such calculations failed our test of whether they predict a measured selectivity. A kinetic rule, which we fixed beforehand, turned their energies into a call of growth on one surface, on the other, or with no selectivity. It was right for 22 of 50 published cases (44%), where always saying “no selectivity” is right for 25. Of the 25 selective cases it got 6 and had 3 backwards, and it called 9 of the other 25 selective. Where all the functionals agreed it was right for 19 of 38. On 24 further cases it got 11, as does that same guess. This tests the slabs, the energies and that rule together, and says nothing of any one energy's accuracy. The simpler comparisons of rates that are given here weren't tested themselves, and neither they nor the methods' agreement should be read as a forecast of whether or where a film grows. Each surface is one small, ideal patch, which is taken to stay as it is. A rate is that of the most reactive site that was found, however scarce, so a face with few such sites can seem as reactive as one with many. Steps, grain boundaries, dirt, later reactions, the precursor's decomposition in the gas and the growth of nuclei are left out, so a ratio of first steps' rates isn't a film's selectivity. This method's transition states missed our check against measurements: r²SCAN+rVV10 put 18 of 19, mostly of small molecules on silicon and metals, lower against the gas than experiments do, and was off by 0.38 eV on average (76% of their mean size, or 3.7 decades in a rate at 250 °C), and rev-vdW-DF2 by 0.30 eV (59%). A second check judged r²SCAN+rVV10's mean errors by pass marks that we fixed beforehand. Its measurements are mostly of small molecules, and its desorptions mostly of weakly bound ones, near 200 K. The 55 free-energy barriers to desorption from metals were 22% off, mostly too high, which passes, but is no better than guessing one value for all (rev-vdW-DF2 was 30% off, mostly too low, and misses). Without Au and Ag r²SCAN+rVV10's error is 32%, which would miss. The 31 on bare oxides and graphite were 18% off, which passes (rev-vdW-DF2 was 29% off, and misses). The 20 prefactors of desorption were 1.5 decades off, mostly too high, which only just passes, but is no better than guessing one value for all. The 16 free-energy barriers to a first reaction on metals were 26% off, mostly too low, which misses (rev-vdW-DF2 was 26% off, mostly too low, and misses). The 14 free-energy barriers to a layer's decomposition on metals were 51% off, mostly too high, which misses, and is no better than guessing one value for all (rev-vdW-DF2 was 50% off, and misses). The worst was four times too high, in a perfect layer that left its fragments no free site, and 3 more layers gave no value. The 10 chances that a precursor reacts at a collision were 4.2 decades off, too high in 8, which misses, and is no better than guessing one value for all (rev-vdW-DF2 was 4.0 decades off, too high in 8, and misses). About half of those references are our estimates from the dose that saturates a face, whereas the calculation is for its best site. The 12 chances that H₂ or CH₄ reacts at a collision with a metal were 1.6 decades off, too high in 12, which passes (rev-vdW-DF2 was 1.0 decades off, too high in 10, and passes). The 43 full layers' densities were 27% off, which misses. On metals the outcome was right for 42 of 43 molecules that react on heating, and 18 of 27 that leave whole, which misses. Another 5 of its slowest cases hadn't ended. No rate was checked for a precursor of Mo, Ru or Hf, on a native oxide, or for any precursor on a layer.", "definitions": "Energies are electronic ones, in eV, with no zero-point term. A binding energy, a top and a reaction energy count from the surface and the molecule apart, and are negative where they lie lower. A reaction's top is its highest saddle, or what stands in for one, and its products may lie higher still. Its barrier is that top above the whole molecule's bound state, as it's given. No barrier was searched between that state and the gas or a path's start, so the desorption barrier is taken as the binding's size. A reaction's values are those of the site where its path was followed, and its product may lie lower at another. A table of the fastest reaction's rates takes each method's own fastest at each temperature. A star marks what is bound to the surface, and ·H a molecule or ligand that has taken up a hydrogen.", "rates": {"about": "Rates are by transition-state theory, from each named method's energies on r²SCAN+rVV10's structures, with a value for each temperature. The spread is the range of the methods' logarithms. rev-vdW-DF2 and optB88-vdW are close kin, so their agreement shows little. Gases are ideal, with their translation, rigid rotation, symmetry number and spin. Calculated vibrations are r²SCAN+rVV10's harmonic ones, of the whole molecule and of the surface's light atoms that it engages. A small imaginary one counts as real, and any under 50 cm⁻¹ is raised to that. Estimated vibrations come from a rule of ours, which turns a gas's rigid motions into soft vibrations and is fitted to calculated ones, so their prefactors are only typical ones. On 919 calculated states, most of them outside that fit, it misses the free energy's thermal part by 12% on average (about 13-fold in a rate at 280 °C), and by far more with bulky ligands, so it's shifted to match a like calculated state where there is one. Every site is taken to cover 0.2 nm², to match the calculated one, to ignore its neighbours and to trap each molecule that strikes it while it's empty. Desorption follows from that by detailed balance. “At once” marks a constant over kT/h, about 10¹³ s⁻¹, where this theory fails and no spread is given. A reaction's rate is how fast an unreacted site is converted for good, if that were its only reaction. A product can fall back until its by-product leaves, or until a further step uses it up, which is assumed to take a second. Only the time that a site spends unreacted is counted, so a rate can exceed that step's. An H atom that splits off an arriving molecule on a metal is assumed not to return. The rate includes the wait for a molecule, so it can't exceed the collisions, and methods that all reach that limit may still differ on the barrier. Tunnelling, other conformers and a weakly bound molecule's free gliding are left out, so the spread isn't the whole error. These are single steps on an ideal face, and not rates of growth.", "celsius": [150, 250, 350], "pressures_Pa": {"precursor": 10, "co-reactant": 100}}, "surfaces": {"Ru(0001)": {"is": "bare Ru(0001)", "work_function_eV": {"r²SCAN+rVV10": 5.14}}, "AlN": {"is": "AlN(0001), with NH₂ on three in four of the top Al atoms and NH₃ on the rest", "note": "The slab is undoped, so the field of the crystal's spontaneous polarisation isn't screened by carriers. Its lowest empty level lies at its back, which narrows its gap and can take an adsorbate's electron.", "slab's_band_edges_from_the_vacuum_eV": {"r²SCAN+rVV10": {"highest_filled": -5.23, "lowest_empty": -2.34}, "HSE06-D3(BJ)": {"highest_filled": -5.87, "lowest_empty": -2.4}}}}, "precursor_on_the_clean_surfaces": {"Ru(0001)": {"cell": "1.57 nm², 100 atoms before the gas, 3×3 k-points and 540 eV", "doubts": ["Some of these results are doubtful; see the notes after them."], "whole_molecule": {"held_by": "5 bonds between its C and the face's Ru, 3 bonds between its Ru and the face's Ru and 4 bonds between its O and the face's Ru", "shortest_distances_Å": {"its C to the face's Ru": 2.04, "its Ru to the face's Ru": 2.56, "its O to the face's Ru": 2.09}, "its_most_stretched_bond": "Ru–O, by 116%", "bader_charge_of_the_bound_molecule_e": -1.45, "binding_energy_eV": {"r²SCAN+rVV10": -4.32, "rev-vdW-DF2": -3.51, "optB88-vdW": -3.38, "spread": "0.94 eV (22%)"}, "vibrations": "calculated", "desorption": {"log10_prefactor_per_second_at_250_C": 20.9, "log10_rate_constant_per_second": {"r²SCAN+rVV10": [-31.3, -21.3, -14.5], "rev-vdW-DF2": [-21.7, -13.5, -8.0], "optB88-vdW": [-20.1, -12.2, -6.9], "spread": [11.2, 9.1, 7.6]}}}, "fastest_reaction_by_r²SCAN+rVV10_at_250_C": {"equation": "Ru(acac)₂(CO)₂ → C₁₂H₁₃O₆Ru* + H*, by C–H scission", "doubts": ["Some of these results are doubtful; see the notes after them."], "sort": "scission of one of its C–H bonds", "lengths_at_its_top_Å": {"C–H, parting": 1.4}, "bader_charge_of_the_gas's_atoms_at_its_end_e": -1.39, "reaction_energy_eV": {"r²SCAN+rVV10": -4.4, "rev-vdW-DF2": -3.51, "optB88-vdW": -3.37, "spread": "1.03 eV (23%)"}, "vibrations": "calculated and estimated", "log10_prefactor_per_second_at_250_C": 12.0, "notes_on_the_results": {"doubts": ["By r²SCAN+rVV10 at 250 °C its H could return within a second, so its rate holds only if that H is carried off.", "Its reaction energy is that of a lower form of the product, to which no way was calculated."]}}, "other_reactions": [{"equation": "Ru(acac)₂(CO)₂ → Ru(acac)₂(CO)* + CO*", "doubts": ["Some of these results are doubtful; see the notes after them."], "r²SCAN+rVV10": {"reaction_energy_eV": -4.27}, "notes_on_the_results": {"doubts": ["At 250 °C its product mostly falls back.", "Its reaction energy is that of a lower form of the product, to which no way was calculated."]}}, {"equation": "Ru(acac)₂(CO)₂ → Ru(acac)(CO)₂* + acac*", "doubts": ["Some of these results are doubtful; see the notes after them."], "r²SCAN+rVV10": {"reaction_energy_eV": -4.32}, "notes_on_the_results": {"doubts": ["At 250 °C its product mostly falls back.", "One of its bonds parts where no saddle was located, so its saddle is that of another stage.", "On its path the molecule comes near its periodic image, so the values include that contact.", "Its reaction energy is that of a lower form of the product, to which no way was calculated."]}}], "notes_on_the_results": {"doubts": ["The bound molecule has a bond far longer than in the gas (Ru–O, by 116%), so it's only loosely called whole. Its binding, and the barriers that count from it, are those of a molecule that has already opened or partly come apart."]}}, "AlN": {"cell": "1.00 nm², 144 atoms before the gas, 1×1 k-points and 540 eV", "doubts": ["Some of these results are doubtful; see the notes after them."], "whole_molecule": {"held_by": "no bond or hydrogen bond, going by distances", "shortest_distances_Å": {"its O to the face's H": 2.42}, "bader_charge_of_the_bound_molecule_e": -0.03, "binding_energy_eV": {"r²SCAN+rVV10": -0.75, "rev-vdW-DF2": -0.64, "optB88-vdW": -0.95, "HSE06-D3(BJ)": -0.79, "ωB97M-V": -0.82, "spread": "0.31 eV (41%)"}, "vibrations": "calculated", "desorption": {"log10_prefactor_per_second_at_250_C": 19.2, "log10_rate_constant_per_second": {"r²SCAN+rVV10": [11.4, 12.9, "at once"], "rev-vdW-DF2": [12.8, "at once", "at once"], "optB88-vdW": [9.1, 11.1, 12.4], "HSE06-D3(BJ)": [11.0, 12.6, "at once"], "ωB97M-V": [10.6, 12.3, "at once"], "spread": [3.7, null, null]}}}, "fastest_reaction_by_r²SCAN+rVV10_at_250_C": {"equation": "N–H* + Ru(acac)₂(CO)₂ → N–Ru(acac)(CO)₂* + Hacac", "doubts": ["Some of these results are doubtful; see the notes after them."], "sort": "exchange of its acac with the face's N–H", "reaction_energy_with_the_by_product_in_the_gas_eV": {"r²SCAN+rVV10": 1.03, "rev-vdW-DF2": 1.05, "optB88-vdW": 0.92, "HSE06-D3(BJ)": 0.85, "ωB97M-V": 1.02, "spread": "0.20 eV (19%)"}, "the_same_with_the_product_settled_to_a_lower_form_which_the_rates_do_not_use_eV": {"r²SCAN+rVV10": -0.22, "rev-vdW-DF2": -0.15, "optB88-vdW": -0.28, "HSE06-D3(BJ)": -0.51, "ωB97M-V": -0.38, "spread": "0.36 eV (164%)"}, "desorption_barrier_of_the_by_product_eV": {"r²SCAN+rVV10": 0.59, "rev-vdW-DF2": 0.44, "optB88-vdW": 0.73, "ωB97M-V": 0.71}, "vibrations": "calculated", "notes_on_the_results": {"doubts": ["Its energy rises all the way to its products, with no transition state.", "On its path the molecule comes near its periodic image, so the values include that contact."]}}, "other_reactions": [{"equation": "Ru(acac)₂(CO)₂ → Ru(acac)₂(CO)* + CO", "r²SCAN+rVV10": {"reaction_energy_with_the_by_product_in_the_gas_eV": 0.36}}], "notes_on_the_results": {"doubts": ["The bound molecule comes within 2.8 Å of its periodic image, so its energy includes that contact.", "D3's coefficients for Ru switch near these structures, by a step of about 0.10 eV for each such atom, so HSE06-D3(BJ)'s values are less sure."]}}}, "co_reactant_on_the_clean_surface": {"Ru(0001)": {"cell": "1.01 nm², 64 atoms before the gas, 3×3 k-points and 510 eV", "doubts": ["Some of these results are doubtful; see the notes after them."], "whole_molecule": {"held_by": "2 bonds between its H and the face's Ru", "shortest_distances_Å": {"its H to the face's Ru": 1.7}, "its_most_stretched_bond": "H–H, by 28%", "bader_charge_of_the_bound_molecule_e": -0.07, "binding_energy_eV": {"r²SCAN+rVV10": -0.68, "rev-vdW-DF2": -0.51}, "vibrations": "calculated", "desorption": {"log10_prefactor_per_second_at_250_C": 14.7, "log10_rate_constant_per_second": {"r²SCAN+rVV10": [7.1, 8.5, 9.5], "rev-vdW-DF2": [9.1, 10.2, 10.9], "optB88-vdW": [10.1, 11.0, 11.6], "spread": [3.0, 2.5, 2.1]}}}, "fastest_reaction_by_r²SCAN+rVV10_at_250_C": {"equation": "H₂ → H* + H*", "doubts": ["Some of these results are doubtful; see the notes after them."], "sort": "scission of its H–H bond", "lengths_at_its_top_Å": {"H–H, parting": 1.17}, "bader_charge_of_the_gas's_atoms_at_its_end_e": -0.56, "barrier_eV": {"r²SCAN+rVV10": 0.02, "rev-vdW-DF2": 0.03, "optB88-vdW": 0.04, "spread": "0.02 eV"}, "top_eV": {"r²SCAN+rVV10": -0.66, "rev-vdW-DF2": -0.48, "optB88-vdW": -0.38, "spread": "0.28 eV (42%)"}, "reaction_energy_eV": {"r²SCAN+rVV10": -1.38, "rev-vdW-DF2": -1.17, "optB88-vdW": -1.04, "spread": "0.34 eV (25%)"}, "vibrations": "calculated", "notes_on_the_results": {"doubts": ["By r²SCAN+rVV10 at 250 °C its H could return within a second, so its rate holds only if that H is carried off."]}}, "log10_rate_of_the_fastest_reaction_per_site_per_second": {"r²SCAN+rVV10": [6.3, 6.2, 6.2], "rev-vdW-DF2": [6.3, 6.2, 6.2], "optB88-vdW": [6.3, 6.2, 6.2], "spread": [0.0, 0.0, 0.0]}, "notes_on_the_results": {"doubts": ["The bound molecule has a bond far longer than in the gas (H–H, by 28%), so it's only loosely called whole."]}}}, "co_reactant_on_what_the_precursor_leaves_at_250_C": {"AlN": {"the_fragment": "It's the product of N–H* + Ru(acac)₂(CO)₂ → N–Ru(acac)(CO)₂* + Hacac. The fragment is taken as given. By r²SCAN+rVV10 at 250 °C and 10 Pa it forms at 10^-7.3 s⁻¹ for each site. That first reaction has doubts of its own. An atom that is called the face's may be the fragment's.", "cell": "1.00 nm², 162 atoms before the gas, 1×1 k-points and 540 eV", "whole_molecule": {"held_by": "no bond or hydrogen bond, going by distances", "shortest_distances_Å": {"its H to the face's N": 2.73}, "bader_charge_of_the_bound_molecule_e": -0.01, "binding_energy_eV": {"r²SCAN+rVV10": -0.08, "rev-vdW-DF2": -0.07, "optB88-vdW": -0.11, "HSE06-D3(BJ)": -0.08, "ωB97M-V": -0.1, "spread": "0.04 eV"}, "vibrations": "calculated", "desorption": {"log10_rate_constant_per_second": {"r²SCAN+rVV10": ["at once", "at once", "at once"], "rev-vdW-DF2": ["at once", "at once", "at once"], "optB88-vdW": [12.9, 12.9, 12.9], "HSE06-D3(BJ)": ["at once", "at once", "at once"], "ωB97M-V": [12.9, 13.0, 13.0]}}}, "fastest_reaction_by_r²SCAN+rVV10_at_250_C": {"equation": "Ru(acac)(CO)₂* + H₂ → RuH(CO)₂* + Hacac", "doubts": ["Some of these results are doubtful; see the notes after them."], "sort": "transfer of its hydrogen to the fragment's acac", "lengths_at_its_top_Å": {"H–H, parting": 0.9, "H–O, forming": 1.51, "Ru–H, forming": 1.7}, "barrier_eV": {"rev-vdW-DF2": 0.41, "optB88-vdW": 0.46, "HSE06-D3(BJ)": 0.38, "ωB97M-V": 0.52}, "top_eV": {"rev-vdW-DF2": 0.34, "HSE06-D3(BJ)": 0.3, "ωB97M-V": 0.42}, "reaction_energy_with_the_by_product_in_the_gas_eV": {"r²SCAN+rVV10": 0.34, "rev-vdW-DF2": 0.3, "optB88-vdW": 0.54, "HSE06-D3(BJ)": 0.21, "ωB97M-V": 0.34, "spread": "0.33 eV (97%)"}, "desorption_barrier_of_the_by_product_eV": {"r²SCAN+rVV10": 0.85, "rev-vdW-DF2": 0.75, "optB88-vdW": 0.98, "HSE06-D3(BJ)": 0.79, "ωB97M-V": 0.85, "spread": "0.23 eV (27%)"}, "vibrations": "calculated", "log10_prefactor_per_second_at_250_C": 10.8, "notes_on_the_results": {"doubts": ["A stretch of its way has no located saddle, and a higher one may lie there."]}}, "log10_rate_of_the_fastest_reaction_per_site_per_second": {"r²SCAN+rVV10": [-0.3, 0.3], "rev-vdW-DF2": [-1.1, -0.2, 0.5], "optB88-vdW": [-0.3, 0.4], "HSE06-D3(BJ)": [-0.6, 0.2, 0.8], "ωB97M-V": [-2.1, -1.0, -0.2]}}}, "comparison": {"about": "These are calculated steps on ideal slabs, and no forecast of whether or where a film grows, even where the methods agree. A rule that we built on such steps called 22 of 50 published cases of selective deposition rightly (44%), where always saying “no selectivity” gets 25. What follows comes from the same states as the rates above. The precursor's uptake is how often an empty site gains it for at least a second. Where the bound molecule stays that long, every collision is assumed to count, less any that a calculated saddle before that state turns back. Otherwise it's the collisions times the chance of its likeliest reaction that leaves its central atom there. It has a range where a product can fall back or carry that atom off, or where the whole molecule, if it ignored its neighbours, would fill most sites but leaves within a second, as the further step that uses that state up takes a second or no time. Where r²SCAN+rVV10 has a by-product leave within that second, its calculated exit is the further step, and gives no range.", "log10_of_the_precursor's_uptake_on_Ru(0001)_over_that_on_AlN": {"r²SCAN+rVV10": [13.3, 11.4, 10.4], "rev-vdW-DF2": [14.6, 12.9, 11.8], "optB88-vdW": [11.9, 9.9, 8.7], "spread": [2.7, 3.0, 3.1]}, "at_250_C": "By r²SCAN+rVV10, on Ru(0001) the precursor binds by 4.3 eV and stays, and is assumed to be taken up at every collision, which is an upper limit, as any barrier on its way in is left out. On Ru(0001) its bound state already has a bond far longer than in the gas, and so is partly reacted. On AlN the precursor is taken up by reacting (N–H* + Ru(acac)₂(CO)₂ → N–Ru(acac)(CO)₂* + Hacac), at about 10^-7 s⁻¹. On AlN part of that reaction's way has no calculated top, so the rate may be too high. Its calculated uptake is at least tenfold faster on Ru(0001) by all 3 methods."}}